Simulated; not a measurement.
{"formula": "C8H24Ge4MnN2S10", "space_group": "I-4", "property": "orbital make-up of the electronic states", "method": {"name": "r²SCAN+rVV10, with Löwdin's projections of the states", "program": "our DFT code", "known_error": "In our tests on 61 crystals, our DFT code and VASP agreed within 0.05 eV on a centre and 1 point on a share nine times in ten, but another choice of orbitals often changes a share by 10 to 60% of itself, and typically moves a centre by 0.1 eV, or by 0.3 for an early metal's d and 0.7 for a metal's p."}, "notes": ["Our DFT code projects the states on free atoms' orbitals, made orthogonal by Löwdin's method, and our own script averages over energy, so counts and shares are approximate.", "A shell's centre is the mean energy of the middle 80% of its filled states, over all its element's atoms, and its marks are the means around their 10% and 90% points. Its count includes its share of the bonds, so a formally empty shell has one too.", "Energies are from the valence-band top, and states are counted down to −12 eV, or −17 for Ge 4s. A shell may have gaps between its marks, so its centre is a mean and needn't be a level. Weight in a distant band can pull a mark far out, and the centre too.", "The shares of the highest filled and the lowest empty state are means over any states that are degenerate with them. Those within 0.3 eV can differ, since a flatter band nearby can outweigh that state.", "The rest of the states lies in shells that aren't named, such as most elements' outer s, or in no orbital, as between the atoms. Most metals' empty p shells aren't projected on, so their neighbours' counts and shares take in part of that weight.", "The remaining notes are on the crystal's structure and ground state.", "Without a U, the gap in r²SCAN+rVV10 of a compound with moments on an open d shell can be several times too narrow.", "r²SCAN+rVV10 can choose the wrong magnetic order, or give one to a crystal that really has none."], "caution": "Some of these results are doubtful; see the notes after them.", "values": {"filled_shells": {"N 2p": {"electrons_per_atom": 2.3, "centre_eV": -7.32, "lower_mark_eV": -9.0, "upper_mark_eV": -5.1}, "H 1s": {"electrons_per_atom": 0.6, "centre_eV": -6.43, "lower_mark_eV": -10.1, "upper_mark_eV": -5.1}, "Mn 3d": {"electrons_per_atom": 5.3, "centre_eV": -2.25, "lower_mark_eV": -3.6, "upper_mark_eV": -0.4}, "Ge 4s": {"electrons_per_atom": 1.2, "centre_eV": -10.53, "lower_mark_eV": -14.8, "upper_mark_eV": -6.6}, "Ge 4p": {"electrons_per_atom": 1.5, "centre_eV": -4.18, "lower_mark_eV": -6.1, "upper_mark_eV": -2.5}, "C 2p": {"electrons_per_atom": 3.1, "centre_eV": -6.36, "lower_mark_eV": -9.0, "upper_mark_eV": -5.0}, "S 3p": {"electrons_per_atom": 4.6, "centre_eV": -2.51, "lower_mark_eV": -5.6, "upper_mark_eV": -1.1}}, "shares_within_0.3_eV_of_the_valence_band_top_percent": {"S 3p": 59, "Mn 3d": 32, "Ge 4p": 2, "C 2p": 1, "Ge 4s": 1, "the rest": 6}, "shares_within_0.3_eV_of_the_conduction_band_bottom_percent": {"S 3p": 32, "Mn 3d": 28, "Ge 4s": 23, "Ge 4p": 4, "H 1s": 1, "the rest": 12}, "shares_of_the_highest_filled_state_percent": {"S 3p": 62, "Mn 3d": 30, "Ge 4p": 1, "C 2p": 1, "Ge 4s": 1, "the rest": 5}, "shares_of_the_lowest_empty_state_percent": {"Mn 3d": 34, "S 3p": 26, "Ge 4s": 22, "Ge 4p": 5, "the rest": 12}}, "structure": {"cell": {"a": 9.403, "c": 14.201}, "sites": [["N", "2a", 0, 0, 0], ["N", "2c", 0, 0.5, 0.25], ["H", "8g", 0.0386, 0.1485, 0.1053], ["H", "8g", 0.0812, 0.1392, 0.8967], ["H", "8g", 0.0577, 0.3578, 0.1444], ["H", "8g", 0.0561, 0.7148, 0.2342], ["H", "8g", 0.0974, 0.3723, 0.3532], ["H", "8g", 0.0834, 0.7934, 0.016], ["Mn", "2b", 0, 0, 0.5], ["Ge", "8g", 0.0734, 0.3233, 0.6606], ["C", "8g", 0.0345, 0.6237, 0.189], ["C", "8g", 0.0503, 0.8814, 0.0608], ["S", "4f", 0, 0.5, 0.5659], ["S", "8g", 0.1076, 0.7562, 0.7477], ["S", "8g", 0.1679, 0.1555, 0.5778]], "relaxed_in": "r²SCAN+rVV10", "starting_structure": "a calculated one from the Materials Project"}, "ground_state": {"method": "r²SCAN+rVV10", "program": "our DFT code", "energy_above_hull_meV_per_atom": 52, "magnetic_order": "antiferromagnetic"}, "notes_on_the_results": {"notes": ["What a shell has below the lowest energy that is counted, as in the 2s bands of N, O and F, is left out, so its count can be short. That limit may run through a band here, so the marks and centres of H 1s may depend on it.", "The remaining notes are on the crystal's structure and ground state.", "The spins lie 9.4 Å or more apart and hardly couple, so they would be paramagnetic at all but the lowest temperatures."]}, "run_times": {"this_property": ["Our DFT code, r²SCAN+rVV10 single point with density of states (98 atoms, 3×3×3 k-mesh, 144-point k-mesh for the density of states, spin-polarised): 7.9 min on 16 vCPUs (AMD EPYC)."]}}